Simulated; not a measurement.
{"formula": "BaCaAuSi3", "space_group": "Fmmm", "property": "relaxed structure and formation energy", "method": {"name": "r²SCAN", "program": "our DFT code", "known_error": "On alloys and other crystals with few anions or none in our tests, it missed measured formation enthalpies by 0.05 eV per atom and volumes by 1.5% on average. Its competing phases and elements may have used any of our builds. Put on one zero, their energies agreed within 0.13 meV per atom in nine of ten, but about one magnetic run in fifty ended in another state."}, "notes": ["A learned potential took the relaxation's first steps, and DFT finished it. No distortion of lower symmetry was looked for, except any that an order of spins or orbitals brings, so the crystal may be unstable against one.", "The values with spin–orbit coupling rest on a further run, with no atom moved. All the others leave it out. In our tests on six compounds, our DFT code and VASP differed by 0.01 eV per atom on average in the coupling's effect on the formation energy.", "The hull is built from a list of measured and predicted phases of these elements, in the same method. Most of those were relaxed by a learned potential and then loosely by DFT, which in a few left the potential's cell as it was.", "In our tests the cohesive energies of 22 transition metals missed by 0.4 eV per atom on average, and a compound carries its elements' errors in proportion.", "The states at the Fermi level are averaged over about 0.1 eV.", "A label such as Si1 counts that element's sites, in the structure's order.", "The formation energy is relative to bcc Ba, fcc Ca, fcc Au and diamond Si.", "Our list of phases has no other structure of this formula, so none was compared."], "values": {"formation_energy_eV_per_atom": -0.64, "energy_above_hull_meV_per_atom": 33, "cohesive_energy_eV_per_atom": 4.23, "band_gap_eV": 0.0, "states_at_fermi_level_per_eV_per_atom": 0.14, "unenhanced_sommerfeld_coefficient_mJ_per_K2_per_mol_of_atoms": 0.34, "density_g_per_cm3": 5.29, "volume_Å3_per_atom": 23.98, "magnetic_order": "none", "formation_energy_with_spin_orbit_eV_per_atom": -0.653, "band_gap_with_spin_orbit_eV": 0.0, "states_at_fermi_level_with_spin_orbit_per_eV_per_atom": 0.15, "dimensions_of_bonding": 3, "is_polar": false, "nearest_neighbours_Å": {"Si–Si": 2.37, "Au–Si": 2.39, "Ba–Si": 3.35, "Ca–Au": 3.37}, "neighbours": {"Ba": "10 Si (2 at 3.35, 4 at 3.36 and 4 at 3.42 Å), 2 Au at 3.43 Å, 4 Ca at 4.18 Å and 2 Ba at 4.19 Å", "Ca": "4 Au at 3.37 Å and 8 Si (4 at 3.38 and 4 at 3.40 Å)", "Au": "3 Si (1 at 2.39 and 2 at 2.46 Å), 4 Ca at 3.37 Å and 2 Ba at 3.43 Å", "Si1": "2 Si at 2.37 Å, 1 Au at 2.39 Å, 2 Ba at 3.35 Å and 4 Ca at 3.40 Å", "Si2": "2 Si at 2.37 and 2.43 Å, 1 Au at 2.46 Å, 4 Ba (2 at 3.36 and 2 at 3.42 Å) and 2 Ca at 3.38 Å"}, "lowest_mixture_of_other_formulas": [{"formula": "Ba2AuSi3", "space_group": "Fddd", "share_of_atoms": 0.5, "formation_energy_eV_per_atom": -0.658, "structure_is_by_analogy": true}, {"formula": "Ca2AuSi3", "space_group": "Fmmm", "share_of_atoms": 0.5, "formation_energy_eV_per_atom": -0.688, "structure_is_by_analogy": true}], "energy_above_that_mixture_meV_per_atom": 33}, "structure": {"cell": {"a": 8.384, "b": 9.505, "c": 14.447}, "sites": [["Ba", "8h", 0, 0.2487, 0], ["Ca", "8f", 0.25, 0.25, 0.25], ["Au", "8i", 0, 0, 0.33], ["Si", "8i", 0, 0, 0.1645], ["Si", "16n", 0.2461, 0, 0.084]], "relaxed_in": "r²SCAN", "before_relaxation": {"source": "a calculated one from the Open Quantum Materials Database", "space_group": "Fmmm", "cell": {"a": 8.432, "b": 9.487, "c": 14.539}, "sites": [["Ba", "8h", 0, 0.2488, 0], ["Ca", "8f", 0.25, 0.25, 0.25], ["Au", "8i", 0, 0, 0.33], ["Si", "8i", 0, 0, 0.1642], ["Si", "16n", 0.2452, 0, 0.0838]]}}, "notes_on_the_results": {"notes": ["No moments survive from a start with parallel spins.", "Its electrons could fill whole bands, but these overlap the next by at least 0.70 eV."]}, "run_times": {"relaxation_and_ground_state": ["The learned potential PET-MAD, first guess at the structure, which DFT may not use (12 atoms): 19 s on 4 vCPUs (Intel Xeon).", "Our DFT code, r²SCAN single point, 3 runs (12 atoms): from 10 s (128 k-points, light settings) to 22 s (128 k-points, spin-polarised, light settings) on 4 vCPUs (AMD EPYC), summing to 45 s.", "Our DFT code, r²SCAN single point (12 atoms, 360 k-points): 10 s on 16 vCPUs (AMD EPYC).", "Our DFT code, r²SCAN relaxation (12 atoms, 147 k-points, 5 steps): 12 s on 16 vCPUs (AMD EPYC).", "Our DFT code, r²SCAN single point with band energies, 3 runs (12 atoms, 144 k-points): from 9 s (bands at 42 k-points) to 21 s (bands at 452 k-points) on 16 vCPUs (AMD EPYC), summing to 46 s.", "Our DFT code, r²SCAN single point with band energies (12 atoms, 144 k-points, bands at 33 k-points): 18 s on 4 vCPUs (AMD EPYC).", "Our DFT code, r²SCAN single point with density of states (12 atoms, 75 k-points, 600-point k-mesh for the density of states): 11 s on 16 vCPUs (AMD EPYC).", "Our DFT code, r²SCAN+SOC single point with density of states (12 atoms, 75 k-points, 600-point k-mesh for the density of states): 35 s on 16 vCPUs (AMD EPYC).", "Together these used 36 vCPU-minutes."]}}